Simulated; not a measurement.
{"stack_from_the_bottom_up": "Si-terminated CoSi2(111) | about 7.5 B atoms per nm² | Si-terminated CoSi2(111)", "subject": "The electrical resistance and the adhesion of a join that holds foreign atoms, such as an etch, a precursor or the air leaves, as at the floor of a via in a chip's wiring.", "series": ["Conductors on both sides of about 7.5 B atoms per nm² (what changes is the conductor)", "About 7.5 foreign atoms per nm² between two crystals of Si-terminated CoSi2(111) (what changes is their element)"], "method": {"structure": "Plane-wave PAW r²SCAN in our DFT code, at 0 K, with a smooth cutoff centred on 510 eV and no spin–orbit coupling. The slab has 125 atoms and 61 Å², with vacuum beyond it and a dipole correction. Its crystals share one plane lattice, at which each bulk was relaxed along the normal. Each lead's outer planes keep that bulk's spacing, and the upper ones move as one block. The rest was relaxed with 14 k-points in the plane and 0.2 eV of Gaussian smearing, without spin.", "search": "The learned potentials PET-MAD-XS and PET-MAD proposed forms, in 720 relaxations and short anneals. Those varied each crystal's translation and twin, the foreign atoms' places, those of a compound's unlike atoms, and the number of each lead's atoms at its face (by whole formula units), which come from or go to its bulk. 4 of 4 independent searches ended within 0.01 J/m² of PET-MAD's lowest. r²SCAN relaxed 12 forms, and the lowest that kept both leads' crystals whole is given. The faces, their orientation and the repeat were chosen, and the foreign atoms were kept at the join and from forming a gas's molecules, so their loss wasn't tried.", "resistance": "Landauer transmission at zero bias between two semi-infinite perfect crystals, from plane-wave PAW DFT in our DFT code, in r²SCAN, PBEsol and LAK (the meta-GGA of Lebeda, Aschebrock and Kümmel), all on one structure. The junction's potential comes from a slab of 215 atoms, with about 15 Å or more of each crystal, k-points that span 38 Å or more, a Gaussian smearing of 0.1 eV and no search for lower electronic states. Each crystal's potential comes from a bulk run of its own. The plane waves fade out smoothly around 510 eV in r²SCAN, 390 eV in PBEsol and 570 eV in LAK. The conductance per area, G, is averaged over the electrons' energies at 300 K, with the atoms at rest, and is summed over 82 inequivalent k-points in r²SCAN, on a fixed mesh of 16×10. With G₁ and G₂ the perfect crystals' ballistic conductances, the specific resistance is 1/G − (1/G₁ + 1/G₂)/2, a formula that takes the arriving electrons' directions to be randomised. 1 fΩ m² is 10⁻¹⁵ Ω m².", "adhesion": "The work of separation is the least that was found for a cut at the join, with the foreign atoms free to take any place on either face, so a fast crack may need more. The leads' atoms only relax after each such move, though that can rebuild a face. None comes from or goes to the bulk on parting, so the faces keep any vacancies of the join. The potentials relaxed 1,250 partings, and r²SCAN their best 5. Those came from two independent searches, whose works agreed within 0.01 J/m². They tried other places for the foreign atoms only in cuts that ran among them or within about a plane of the nearest, though then from any depth, and only relaxed the other cuts. Each half keeps the stack's plane lattice, and was shaken and relaxed by r²SCAN, with no other search for reconstructions. The energies are single points with 28 k-points and 0.15 eV of smearing, extrapolated to none, each with a search for lower electronic states, which tries other magnetic orders in r²SCAN only. PBEsol and RPBE use r²SCAN's structures, scaled evenly to their own mean volume of the two leads."}, "checks_and_errors": {"resistance": "This method missed its lab check. On sharp joins of 27 pairs of elemental metals, the main method differed from the resistances measured in cold, mostly sputtered multilayers by a factor of 1.8 on average, with 16 too high, and several off by over threefold. A magnet counted by a quarter of the sum of its two spins' resistances. Without the 4 pairs that mix most in those samples the mean factor was 1.6. Where two pairs' measurements differ by over 75%, it ordered them rightly 83% of the time. Through a layer of h-BN it was many orders of magnitude under the one measurement, whose transferred sheet may not have been in clean contact. We found no usable measurement for a conducting liner, a residue or a compound's join. As a second code, SIESTA with TBtrans repeated 88 of our smaller junctions in PBEsol, on the same structures and by the same formula. Of those, 53 had a liner or residue, and 81 were drawn at random. It gave no result on 2 more. It hadn't finished 2 more. Our DFT code's whole resistance differed from SIESTA's by a median 1.9%, and by at most 17%.", "adhesion": "Works of adhesion missed our lab check, on 12 similar pairs, nearly all with Cu. Clean cells at 0 K differed from the measurements, most of which were made hot, by 99% of their size on average (10 too high).", "our_tests_of_these_stacks": "In 12 stacks, longer leads with refined k-points moved the resistance by under 4%, but by 9% through graphene. In eight, denser k-points moved the work by under 1%. The structure is far less sure. Nearly tied forms have differed twofold in resistance. In ten such joins a repeat of 1.6 to 2 times the area, with nearly the same amount, changed the resistance by a median 11% and by up to 33%. It changed the work by a median 11% and by up to 43%, except that the weakest join's doubled. Those changes include any misses of the searches. In 12 drawn at random, a search of twice the effort from another seed ended over 0.01 J/m² lower twice and higher twice, by up to 0.09 J/m² (about 4% of a typical work). ", "limits": "A join with foreign atoms is in the lowest form that was found with the conductors' faces free to rearrange, and not as a process would leave it. Leads of one conductor are aligned or twinned, so their clean join has no ordinary grain boundary and little or no resistance, whereas two conductors' has its own. The repeat is too small for wide islands. Semilocal functionals can make an oxide or a halide conduct too well."}, "layers_in_r²SCAN": {"lower CoSi2": {"crystal": "fluorite", "surface_cells": 5, "principal_strains_in_the_plane_percent": [0.0, 0.0], "strain_along_the_normal_percent": 0.0}, "B": {"atoms": {"B": 5}, "atoms_per_nm2": 8.2, "range_of_their_heights_A": 0.0}, "upper CoSi2": {"crystal": "fluorite", "surface_cells": 5, "principal_strains_in_the_plane_percent": [0.0, 0.0], "strain_along_the_normal_percent": 0.0, "least_angle_between_its_closest_rows_and_those_of_the_crystal_below_deg": 0, "orientation": "the lower lead's, turned by 180° about the normal"}, "the_conductor's_atoms_at_the_join_beyond_two_perfect_faces": 0}, "resistance": {"by_method": {"r²SCAN": {"specific_resistance_fOhm_m2": 1.33, "conductance_per_fOhm_m2": 0.3943, "perfect_crystal's_ballistic_conductance_per_fOhm_m2": 0.828, "percent_of_channels_reflected": 52.4, "change_in_the_resistance_on_every_other_k_point_percent": -1.0}, "PBEsol": {"specific_resistance_fOhm_m2": 1.34, "conductance_per_fOhm_m2": 0.3944, "perfect_crystal's_ballistic_conductance_per_fOhm_m2": 0.836, "percent_of_channels_reflected": 52.8, "change_in_the_resistance_on_every_other_k_point_percent": -1.1}, "LAK": {"specific_resistance_fOhm_m2": 1.33, "conductance_per_fOhm_m2": 0.3922, "perfect_crystal's_ballistic_conductance_per_fOhm_m2": 0.821, "percent_of_channels_reflected": 52.3, "change_in_the_resistance_on_every_other_k_point_percent": -0.9}}, "range_across_methods_as_percent_of_their_mean": 0.9, "what_it_adds_to_a_via_of_10_by_10_nm_in_r²SCAN_ohm": 13.3}, "adhesion": {"the weakest cut": {"work_of_separation_J_m2": {"r²SCAN": 2.98, "PBEsol": 3.03, "RPBE": 2.29}, "B_atoms_on_each_half": {"lower": 1, "upper": 4}, "outer_layers_of_each_relaxed_half_ending_at_its_face": {"lower": "5 Co / 5 Si / 5 Si / 5 Co / 5 Si + 1 B", "upper": "5 Si / 5 Co + 4 B + 4 Si (over 1.3 Å) / 1 Si"}, "work_functions_of_the_parted_faces_in_r²SCAN_eV": {"lower half": 4.85, "upper half": 4.76}, "bonds_that_formed_on_parting": {"B-B": 4}}}, "with_copper_for_comparison": {"Cu(111) | about 7.5 B atoms per nm² | Cu(111)": {"specific_resistance_fOhm_m2": {"r²SCAN": 0.353, "PBEsol": 0.345, "LAK": 0.369}, "work_of_separation_J_m2": {"r²SCAN": 2.71, "PBEsol": 2.92, "RPBE": 1.92}, "notes": ["On parting, 10 Cu of the leads moved by over 1 Å (up to 1.4), and the work includes whatever that rebuilding gains."]}}, "bonds_and_charges_in_r²SCAN": {"B": {"its_atoms": {"B": {"atoms": 5, "mean_bader_charge_e": -0.13}}, "their_neighbours": {"B-B": {"shortest_A": 3.76}, "B-Si": {"shortest_A": 2.48}, "B-Co": {"shortest_A": 1.91, "within_2.57_A": {"for_each_atom": 2.0, "mean_A": 1.91}}}, "the_leads'_atoms_that_it_touches_beyond_that_range": {"Co": {"atoms": 10, "mean_bader_charge_e": -1.03}}}, "the leads' deeper relaxed planes": {"lower CoSi2": {"Si": {"atoms": 15, "mean_bader_charge_e": 0.55}, "Co": {"atoms": 5, "mean_bader_charge_e": -1.17}}, "upper CoSi2": {"Si": {"atoms": 15, "mean_bader_charge_e": 0.55}, "Co": {"atoms": 5, "mean_bader_charge_e": -1.18}}}, "net_bader_charge_e_per_nm2": {"B": -1.0}}, "notes": ["From the bottom up, the repeat's layers of atoms around the B are 5 Si / 5 Co / 5 Si / 5 B / 5 Si / 5 Co / 5 Si, with 0.8, 0.7, 1.2, 1.2, 0.7 and 0.8 Å between their mean heights. The plane there that the fewest bonds between the leads' atoms cross has 42% as many as in the lower crystal, counting a bond as fading from 2.37 to 2.65 Å.", "On parting, 1 Si of the leads moved by over 1 Å (up to 3.0), and the work includes whatever that rebuilding gains."], "structure": {"about": "The relaxed slab. Its first 30 atoms and its next 30 are perfect crystal, which the lower and the upper lead continue.", "cell_A": [[6.5102, 0.0, 0.0], [-3.2551, 9.3966, 0.0], [0.0, 0.0, 38.0]], "atoms_A": [["Si", 2.17, 7.517, 11.103], ["Si", 5.425, 1.879, 11.103], ["Si", -1.085, 5.638, 11.103], ["Si", 2.17, 0.0, 11.103], ["Si", 2.17, 3.759, 11.103], ["Co", 1.085, 5.638, 10.336], ["Co", 4.34, 0.0, 10.336], ["Co", 4.34, 3.759, 10.336], ["Co", -2.17, 7.517, 10.336], ["Co", 1.085, 1.879, 10.336], ["Si", 3.255, 5.638, 9.569], ["Si", 0.0, 0.0, 9.569], ["Si", 0.0, 3.759, 9.569], ["Si", 0.0, 7.517, 9.569], ["Si", 3.255, 1.879, 9.569], ["Si", 4.34, 0.0, 8.034], ["Si", 4.34, 3.759, 8.034], ["Si", -2.17, 7.517, 8.034], ["Si", 1.085, 1.879, 8.034], ["Si", 1.085, 5.638, 8.034], ["Co", 0.0, 7.517, 7.267], ["Co", 3.255, 1.879, 7.267], ["Co", 3.255, 5.638, 7.267], ["Co", 0.0, 0.0, 7.267], ["Co", 0.0, 3.759, 7.267], ["Si", 2.17, 7.517, 6.5], ["Si", 5.425, 1.879, 6.5], ["Si", -1.085, 5.638, 6.5], ["Si", 2.17, 0.0, 6.5], ["Si", 2.17, 3.759, 6.5], ["Si", 5.427, 1.876, 25.776], ["Si", 2.172, 7.514, 25.776], ["Si", 2.172, 3.755, 25.776], ["Si", 2.172, -0.004, 25.776], ["Si", -1.083, 5.634, 25.776], ["Co", 1.087, 1.876, 26.543], ["Co", -2.169, 7.514, 26.543], ["Co", 4.342, 3.755, 26.543], ["Co", 4.342, -0.004, 26.543], ["Co", 1.087, 5.634, 26.543], ["Si", 0.002, -0.004, 27.31], ["Si", 3.257, 5.634, 27.31], ["Si", 3.257, 1.876, 27.31], ["Si", 0.002, 7.514, 27.31], ["Si", 0.002, 3.755, 27.31], ["Si", 4.342, 3.755, 28.845], ["Si", 4.342, -0.004, 28.845], ["Si", 1.087, 5.634, 28.845], ["Si", 1.087, 1.876, 28.845], ["Si", -2.169, 7.514, 28.845], ["Co", 0.002, 3.755, 29.612], ["Co", 0.002, -0.004, 29.612], ["Co", 3.257, 5.634, 29.612], ["Co", 3.257, 1.876, 29.612], ["Co", 0.002, 7.514, 29.612], ["Si", 5.427, 1.876, 30.379], ["Si", 2.172, 7.514, 30.379], ["Si", 2.172, 3.755, 30.379], ["Si", 2.172, -0.004, 30.379], ["Si", -1.083, 5.634, 30.379], ["Si", 4.337, 3.766, 17.233], ["Si", -2.173, 7.525, 17.233], ["Si", 1.082, 1.887, 17.233], ["Si", 1.082, 5.645, 17.234], ["Si", 4.337, 0.007, 17.233], ["Co", 3.252, 1.886, 16.53], ["Co", 3.252, 5.644, 16.53], ["Co", -0.003, 0.006, 16.53], ["Co", -0.003, 3.765, 16.53], ["Co", -0.003, 7.524, 16.53], ["Si", 5.422, 1.885, 15.683], ["Si", -1.088, 5.644, 15.683], ["Si", 2.167, 0.006, 15.683], ["Si", 2.167, 3.764, 15.683], ["Si", 2.167, 7.523, 15.683], ["Si", 3.255, 5.644, 14.176], ["Si", -0.001, 0.006, 14.176], ["Si", -0.001, 3.765, 14.176], ["Si", -0.001, 7.523, 14.176], ["Si", 3.255, 1.885, 14.176], ["Co", 2.171, 3.765, 13.407], ["Co", 2.171, 7.523, 13.407], ["Co", 5.426, 1.885, 13.407], ["Co", -1.084, 5.644, 13.407], ["Co", 2.171, 0.006, 13.407], ["Si", 4.341, 3.764, 12.644], ["Si", -2.169, 7.523, 12.644], ["Si", 1.086, 1.885, 12.644], ["Si", 1.086, 5.643, 12.644], ["Si", 4.341, 0.005, 12.644], ["Si", -2.173, 7.523, 19.646], ["Si", 4.338, 3.765, 19.646], ["Si", 4.337, 0.006, 19.646], ["Si", 1.082, 5.644, 19.646], ["Si", 1.082, 1.885, 19.646], ["Co", -0.003, 7.523, 20.35], ["Co", -0.003, 3.764, 20.35], ["Co", -0.003, 0.005, 20.35], ["Co", 3.252, 5.643, 20.35], ["Co", 3.252, 1.885, 20.35], ["Si", -1.088, 5.642, 21.197], ["Si", 5.422, 1.884, 21.197], ["Si", 2.167, 7.522, 21.197], ["Si", 2.167, 3.763, 21.197], ["Si", 2.167, 0.005, 21.197], ["Si", 0.0, 0.004, 22.704], ["Si", 3.255, 5.642, 22.704], ["Si", 3.255, 1.883, 22.704], ["Si", 0.0, 7.521, 22.704], ["Si", 0.0, 3.763, 22.704], ["Co", 2.171, 0.004, 23.473], ["Co", -1.084, 5.642, 23.473], ["Co", 5.427, 1.883, 23.473], ["Co", 2.171, 7.521, 23.473], ["Co", 2.171, 3.762, 23.473], ["Si", -2.168, 7.52, 24.235], ["Si", 4.342, 3.762, 24.235], ["Si", 4.342, 0.003, 24.235], ["Si", 1.087, 5.641, 24.235], ["Si", 1.087, 1.882, 24.235], ["B", -0.006, 3.765, 18.44], ["B", 3.25, 5.644, 18.44], ["B", -0.006, 7.524, 18.44], ["B", -0.006, 0.006, 18.44], ["B", 3.25, 1.885, 18.44]]}, "run_times": ["r²SCAN relaxation of a bulk crystal, in our DFT code (3 atoms): 5 s on 8 vCPUs (AMD EPYC).", "r²SCAN relaxation of the bulk crystals on their common plane lattice, in our DFT code (3 atoms): 11 s on 8 vCPUs (AMD EPYC).", "search for the stack's forms with the learned potentials PET-MAD-XS and PET-MAD, 4 runs (125 atoms): 1,294 to 2,091 s each on 16 vCPUs (AMD EPYC, Intel Xeon).", "r²SCAN relaxation of the stack, in our DFT code, 12 runs (125 to 128 atoms): 162 to 553 s each on 16 vCPUs (AMD EPYC, Intel Xeon, Intel Xeon 6975P-C, Intel Xeon Platinum 8488C).", "r²SCAN single point of a strained bulk crystal, in our DFT code (3 atoms): 13 s on 8 vCPUs (AMD EPYC).", "r²SCAN single point, in our DFT code (125 atoms): 50 s on one H100.", "search for the weakest cut with the learned potentials PET-MAD-XS and PET-MAD, 2 runs (125 atoms): 357 to 640 s each on 16 vCPUs (AMD EPYC, Intel Xeon).", "r²SCAN relaxation of one of the parted halves, in our DFT code, 10 runs (60 to 65 atoms): 44 to 148 s each on 16 vCPUs (AMD EPYC, AMD EPYC 9755, Intel Xeon, Intel Xeon 6975P-C).", "r²SCAN single point, in our DFT code, 2 runs (61 to 64 atoms): 422 to 724 s each on 16 vCPUs (AMD EPYC, Intel Xeon).", "PBEsol relaxation of a bulk crystal, in our DFT code (3 atoms): 8 s on 8 vCPUs (AMD EPYC).", "PBEsol single point, in our DFT code, 2 runs (61 to 64 atoms): 288 to 339 s each on 16 vCPUs (AMD EPYC, Intel Xeon).", "RPBE relaxation of a bulk crystal, in our DFT code (3 atoms): 11 s on 8 vCPUs (AMD EPYC).", "RPBE single point, in our DFT code, 2 runs (61 to 64 atoms): 341 to 364 s each on 16 vCPUs (AMD EPYC, Intel Xeon).", "PBEsol single point, in our DFT code (125 atoms): 33 s on one H100.", "RPBE single point, in our DFT code (125 atoms): 34 s on one H100.", "r²SCAN transmission in our DFT code (215 atoms): 74 s on one H100.", "PBEsol transmission in our DFT code (215 atoms): 58 s on one H100.", "LAK transmission in our DFT code (215 atoms): 81 s on one H100."]}